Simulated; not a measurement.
{"formula": "LaSbS2Br2", "space_group": "P2_1/c", "property": "a calculation that gave no result", "of": "relaxed structure and ground state", "method": {"name": "r²SCAN", "program": "ABINIT 10.8.3", "in_general": "The crystal is relaxed with density functional theory in ABINIT, a plane-wave PAW code, using r²SCAN, a meta-GGA functional, with spin. DFT starts from a learned potential's guess (PET-MAD or PET-OMat) where that lies near the starting structure, and from the starting structure too where the guess goes far. A few collinear magnetic orders are tried wherever a moment survives, and the relaxation keeps the starting symmetry unless such an order lowers it. All this is at 0 K, for perfectly ordered crystals, without zero-point energy, spin–orbit coupling, a Hubbard U or long-range dispersion forces. ABINIT's PAW files are the JTH set, which was made with PBE."}, "notes": ["Its times may leave out other runs that it had begun."], "structure": {"relaxed_in": null, "starting_structure": "a measured one from the Crystallography Open Database", "before_relaxation": {"space_group": "P2_1/c", "cell": {"a": 8.785, "b": 9.236, "c": 17.372, "beta": 104.09}, "sites": [["La", "4e", 0.1139, 0.1351, 0.2366], ["La", "4e", 0.3776, 0.6301, 0.2555], ["Sb", "4e", 0.2269, 0.6602, 0.946], ["Sb", "4e", 0.2304, 0.0446, 0.9536], ["S", "4e", 0.027, 0.6493, 0.4481], ["S", "4e", 0.1606, 0.666, 0.804], ["S", "4e", 0.1632, 0.0655, 0.8117], ["S", "4e", 0.4266, 0.6484, 0.448], ["Br", "4e", 0.0549, 0.6247, 0.1274], ["Br", "4e", 0.3385, 0.5607, 0.6593], ["Br", "4e", 0.3421, 0.1756, 0.6652], ["Br", "4e", 0.4224, 0.1276, 0.3679]]}}, "notes_on_the_results": {"notes": ["It was stopped before it finished."]}, "run_times": {"this_calculation": ["The learned potential PET-MAD, first guess at the structure, which DFT may not use (48 atoms): 16 s on 4 vCPUs (AMD EPYC).", "ABINIT, r²SCAN single point (48 atoms, 4 k-points, spin-polarised, light settings): 34 min on 16 vCPUs (Intel Xeon).", "The learned potential PET-OMat, finite-difference Hessian to precondition DFT's relaxation, 2 runs (48 atoms): 13 to 17 s each on 4 vCPUs.", "ABINIT, r²SCAN relaxation, 2 runs (48 atoms): 3.1 h (24 k-points, 3 steps) and 3.2 h (4 k-points, 5 steps) on 16 vCPUs (Intel Xeon).", "ABINIT, r²SCAN single point with band energies, unfinished, 2 runs (48 atoms): 8.0 h (12 k-points) and 8.0 h (24 k-points) on 16 vCPUs.", "Together these used 366 vCPU-hours."]}}